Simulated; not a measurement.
{"formula": "Li4MgRh3O8", "space_group": "R-3m", "property": "magnetic ground state among collinear orders", "method": {"name": "r²SCAN", "program": "dft", "known_error": "On oxides and halides that come out as metals without a U in our tests, it told rightly whether a magnet has a net moment or is an antiferromagnet in 25 of 44, and gave moments to 32 of 38 that have no magnetic order. Its competing phases and elements may have used any of our builds. Put on one zero, their energies agreed within 0.13 meV per atom in nine of ten, but about one magnetic run in fifty ended in another state."}, "notes": ["The moments are spins alone, and a site's is that within a sphere whose radius is about 0.4 of its atom's shortest bond.", "A label such as O2 counts that element's sites, in the structure's order.", "Without a U, r²SCAN can turn an insulating oxide or halide with moments into a metal.", "r²SCAN can give a metal moments that are too large, or that the real one lacks, and can choose the wrong order."], "caution": "Some of these results are doubtful; see the notes after them.", "structure": {"cell": {"a": 5.991, "c": 14.259}, "sites": [["Li", "3a", 0, 0, 0], ["Li", "9e", 0.5, 0, 0], ["Mg", "3b", 0, 0, 0.5], ["Rh", "9d", 0.5, 0, 0.5], ["O", "6c", 0, 0, 0.2437], ["O", "18h", 0.1639, 0.8361, 0.0896]], "relaxed_in": "r²SCAN", "starting_structure": "a calculated one from the Alexandria database"}, "values": {"magnetic_order": "antiferromagnetic", "kind_of_order_is_decided_in_this_method": false, "net_moment_μB_per_formula_unit": 0.0, "site_moments_μB": {"Rh": [0.18, -0.18], "O2": [0.05, -0.05]}, "list_of_orders": [{"order": "the ground state's order (spins opposed in all of the Rh–Rh pairs at 5.06 Å, none at 5.19 Å and all at 5.88 Å)", "energy_meV_per_magnetic_atom": -2.4}, {"order": "parallel spins", "energy_meV_per_magnetic_atom": 0}, {"order": "spins opposed in none of the Rh–Rh pairs at 5.06 Å, all at 5.19 Å and 1/3 at 5.88 Å (0.2 μB on only 2/3 of the Rh)", "energy_meV_per_magnetic_atom": 9.3}, {"order": "spins opposed in 1/3 of the Rh–Rh pairs at 5.88 Å (0.2 μB on only 1/3 of the Rh)", "energy_meV_per_magnetic_atom": 15.1}]}, "ground_state": {"method": "r²SCAN", "program": "dft", "energy_above_hull_meV_per_atom": 0}, "notes_on_the_results": {"notes": ["By their coarse meshes of k-points, the list's energies can be several meV off.", "The magnetic order is undecided, since the lowest states are too close to rank with confidence. One of them has a net moment of 1.0 μB per formula unit, and the values are for another. Spins are parallel out to 3.00 Å, and opposed in all of the Rh–Rh pairs at 5.06 Å and in none at 5.19 Å. The spins form alternating (001) layers, 4.8 Å apart.", "This is the lowest state found from eight collinear starts. The list's distances and energies, per Rh, are from rougher runs with fewer k-points, on the structure relaxed from parallel spins. With the full k-points, and relaxed only where that promised a gain, this state lies 1.6 meV per Rh below parallel spins. Relaxing this order promised next to no gain, so its structure is the one to which the parallel start relaxed. The list leaves out the state without moments, which lies at +17.9.", "The ground state's Fermi level lies about 0.2 eV below a gap of about 1.7 eV, with 2 holes between them for every 32 atoms."]}}